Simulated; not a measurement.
{"formula": "Au5Zn5Ga2", "space_group": "P-1", "property": "electric field gradients and quadrupole couplings", "method": {"name": "r²SCAN", "program": "dft", "known_error": "These runs use's own PAW data, which differ from the ground state's."}, "notes": ["The gradients are for atoms at rest. Vzz is the tensor's principal value of largest size. A coupling is the size of eQVzz/h, for the isotope's tabulated quadrupole moment Q (Stone, IAEA, INDC(NDS)-0833, 2021). A site's number counts its element's sites in the structure's order.", "Spin–orbit coupling is left out, which can move the gradients at and beside Au. In our tests it moved some heavy elements' by next to nothing, and Bi's in Bi₂Se₃ by over half."], "caution": "Some of these results are doubtful; see the notes after them.", "structure": {"cell": {"a": 4.023, "b": 4.454, "c": 12.649, "alpha": 89.36, "beta": 97.45, "gamma": 115.11}, "sites": [["Au", "1a", 0, 0, 0], ["Au", "2i", 0.1367, 0.3562, 0.4253], ["Au", "2i", 0.4412, 0.8096, 0.1644], ["Zn", "1f", 0.5, 0, 0.5], ["Zn", "2i", 0.2278, 0.2802, 0.6487], ["Zn", "2i", 0.2832, 0.5945, 0.9209], ["Ga", "2i", 0.1517, 0.2057, 0.2278]], "relaxed_in": "r²SCAN", "starting_structure": "a calculated one from the Alexandria database"}, "values": {"sites": {"Au1": {"Vzz_1e21_V_per_m2": 13.1, "asymmetry": 0.75, "Vzz_axis": "at 78° to its shortest bond (to Zn)", "isotope": "197Au", "quadrupole_coupling_size_MHz": 174, "highest_NQR_line_MHz": 94.7}, "Au2": {"Vzz_1e21_V_per_m2": -9.96, "asymmetry": 0.66, "Vzz_axis": "at 36° to its shortest bond (to Ga)", "isotope": "197Au", "quadrupole_coupling_size_MHz": 132, "highest_NQR_line_MHz": 70.5}, "Au3": {"Vzz_1e21_V_per_m2": 13.8, "asymmetry": 0.86, "Vzz_axis": "at 82° to its shortest bond (to Ga)", "isotope": "197Au", "quadrupole_coupling_size_MHz": 183, "highest_NQR_line_MHz": 102}, "Zn1": {"Vzz_1e21_V_per_m2": 6.3, "asymmetry": 0.21, "isotope": "67Zn", "quadrupole_coupling_size_MHz": 18.6, "highest_NQR_line_MHz": 5.53}, "Zn2": {"Vzz_1e21_V_per_m2": 3.77, "asymmetry": 0.47, "isotope": "67Zn", "quadrupole_coupling_size_MHz": 11.1, "highest_NQR_line_MHz": 3.21}, "Zn3": {"Vzz_1e21_V_per_m2": 4.6, "asymmetry": 0.73, "isotope": "67Zn", "quadrupole_coupling_size_MHz": 13.6, "highest_NQR_line_MHz": 3.76}, "Ga": {"Vzz_1e21_V_per_m2": -3.78, "asymmetry": 0.88, "isotope": "69Ga", "quadrupole_coupling_size_MHz": 15.6, "highest_NQR_line_MHz": 8.76}}}, "ground_state": {"method": "r²SCAN", "program": "dft", "energy_above_hull_meV_per_atom": 71, "magnetic_order": "none"}, "notes_on_the_results": {"notes": ["By Löwdin's projections in the DFT code, Au1's d orbitals hold 9.75 electrons, and dxy + dx²−y² − (dxz + dyz)/2 − dz² is +0.01, with z along the axis of Vzz; Au2's d orbitals hold 9.74 electrons, and dxy + dx²−y² − (dxz + dyz)/2 − dz² is +0.03, with z along the axis of Vzz; Au3's d orbitals hold 9.68 electrons, and dxy + dx²−y² − (dxz + dyz)/2 − dz² is −0.04, with z along the axis of Vzz. These counts move charge from anions to cations, so they compare only between sites with like neighbours, and to about 0.03 electron. A positive imbalance makes Vzz more positive, but uneven p orbitals, which aren't counted, often outweigh it.", "The gradient at Au1, Au2 and Au3 is less sure than the known error says. Those of linear gold(I) were 11 to 38% too small, and those of square-planar gold(III) up to 1.9 mm/s off, most of all where the measured one is near zero.", "At Zn1, Zn2, Zn3 and Ga, a coarser mesh of k-points may change the gradient by up to a quarter, or by 0.04 × 10²¹ V/m² where it is small.", "Where the asymmetry is near 1, Vzz's sign and axis say little."]}, "run_times": {"this_property": ["r²SCAN single point with electric field gradients (12 atoms, 1,008 k-points): 54 s on 16 vCPUs (Intel Xeon).", "r²SCAN single point with electric field gradients on a coarser k-mesh as a check (12 atoms, 462 k-points): 2.6 min on 4 vCPUs (Intel Xeon).", "r²SCAN single point (12 atoms, 462 k-points): 22 s on 16 vCPUs (AMD EPYC).", "Together these used 31 vCPU-minutes."]}}